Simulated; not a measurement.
{"formula": "Na2CeUS4", "space_group": "P2/m", "property": "effective masses", "method": {"name": "r²SCAN without spin–orbit coupling or phonons, as the bare bands' conductivity masses, averaged over each edge's carriers at 300 K", "program": "The DFT code and BoltzTraP2 26.3.1", "known_error": "Our tests don't cover masses that fail their checks, or that are from a gap under 0.1 eV."}, "notes": ["Carrier masses, by BoltzTraP2 on the DFT code's bands in r²SCAN without spin–orbit coupling, whose gap is 0.06 eV. They are averaged over the carriers in all of a band edge's valleys at 300 K, with one relaxation time, and over magnetic domains. Below, k is in the reciprocal axes of the conventional cell. The figures in these notes are only a guide, and aren't given as values.", "In reality an actinide's 5f bands are much changed by spin–orbit coupling and by correlation, which are left out, so the figures for any edge that is made of them are only a rough guide.", "The remaining notes are on the crystal's structure and ground state.", "r²SCAN leaves the 4f electron of trivalent Ce at the Fermi level, which can make an insulator a metal. A partly filled 4f shell has several states in r²SCAN, and a calculation can end in one that is up to 0.1 eV per atom above the lowest.", "A partly filled 5f shell has several states in r²SCAN, and a calculation can end in one that is up to 0.1 eV per atom above the lowest, with another gap and another ranking of the magnetic orders.", "The ground state's moments on uranium are the spins alone, without the orbital moments that spin–orbit coupling brings. The real moments on uranium, and their order, may be quite different, or they may vanish.", "r²SCAN puts the filled 5f levels of uranium too high and the empty ones too low, so the real gap may be much wider than r²SCAN's.", "r²SCAN can choose the wrong magnetic order, or give one to a crystal that really has none."], "caution": "Some of these results are doubtful; see the notes after them.", "values": {"electron_mass_mₑ": null, "hole_mass_mₑ": null}, "structure": {"cell": {"a": 7.157, "b": 4.127, "c": 7.05, "beta": 109.7}, "sites": [["Na", "1a", 0, 0, 0], ["Na", "1e", 0.5, 0.5, 0], ["Ce", "1f", 0, 0.5, 0.5], ["U", "1g", 0.5, 0, 0.5], ["S", "2m", 0.2496, 0, 0.7355], ["S", "2n", 0.2593, 0.5, 0.2661]], "relaxed_in": "r²SCAN", "starting_structure": "a calculated one from the Alexandria database"}, "ground_state": {"method": "r²SCAN", "program": "dft", "energy_above_hull_meV_per_atom": 0, "magnetic_order": "ferromagnetic", "kind_of_order_is_decided_in_this_method": false}, "notes_on_the_results": {"notes": ["Electrons, whose edge lies at the zone-boundary point k = (0.5, 0.5, −0.5): 0.83 mₑ at 7° from the normal to the ab plane and 0.39 across that direction, with a harmonic mean of 0.47. Their density-of-states mass, that of one band with both spins which would hold as many carriers as all their valleys do, is 0.41 mₑ. At the edge's own wavevector, the next band of its spin lies 0.08 eV higher. Among the states within 0.1 eV of the edge, that vertical distance falls to about 0.03 eV. The other spin's edge lies about 0.41 eV higher.", "Holes, whose edge lies at Γ: 0.38 mₑ along b, 7.04 at 6° from a and 34.0 at 6° from the normal to the ab plane, with a harmonic mean of 1.07. Their density-of-states mass, that of one band with both spins which would hold as many carriers as all their valleys do, is 2.02 mₑ. At the edge's own wavevector, the next band of its spin lies 0.27 eV lower. Among the states within 0.1 eV of the edge, that vertical distance falls to about 0.16 eV. The other spin's edge lies about 2.76 eV lower.", "With a gap under 0.1 eV the masses are unsure, since a slight error in the levels could close it, or change a light mass greatly.", "The remaining notes are on the crystal's structure and ground state.", "The magnetic order is undecided, since an order that lay near or below parallel spins in rougher runs has no final run on this structure."]}, "run_times": {"this_property": ["r²SCAN single point with band energies, 5 runs (8 atoms, 432 k-points, spin-polarised): from 70 s (bands at 264 k-points) to 2.3 min (bands at 297 k-points) on 16 vCPUs (Intel Xeon), summing to 7.5 min.", "BoltzTraP2, band interpolation and Boltzmann transport (8 atoms, 7 bands, 655 irreducible k-points): 9 s on 4 vCPUs (AMD EPYC).", "Together these used 2.0 vCPU-hours."]}}